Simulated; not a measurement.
{"formula": "Ti3AlN", "space_group": "C2/m", "property": "optical response and colour of a metal", "method": {"name": "r²SCAN", "program": "dft", "known_error": "In our tests on 21 metals, its reflectance near 633 nm missed the measured one by 4 percentage points in the median, but by 19 to 28 in copper, TiN and AuAl₂, and in an earlier test by 38 in VN."}, "notes": ["The spectrum is that of independent particles, without local fields or spin–orbit coupling. The free electrons' damping isn't calculated, but taken as 0.1 eV. The transitions between bands are smeared by 0.1 eV, and their lifetimes, which would smooth peaks and dips, are left out.", "A reflectance is a flat surface's at normal incidence, and the colour is that of its mirror reflection in daylight. They and ε are means over polarisations. The film is free-standing and has that mean ε, and the sunlight is AM1.5G. The sphere is far smaller than the wavelength, and a value for a range is a mean over photon energy.", "The lowest plasmon is taken as the first energy at which ε₁ rises through zero with an ε₂ under 2, or under 5 if that zero is sharp. The strongest peak of energy loss can lie far higher. Over 8 eV ε₁ often grazes zero, so the plasmon can be many eV wide, and another zero could have counted. Its energy hasn't been tested against measurement."], "caution": "The crystal's structure or ground state is in some doubt; see the notes after the results.", "values": {"unscreened_plasma_energy_of_free_electrons_eV": 2.01, "least_unscreened_plasma_energy_over_polarisations_eV": 1.75, "polarisation_of_plasmon_and_onset": "in the direction in which the crystal conducts best", "lowest_plasmon_eV": 15.41, "interband_onset_eV": null, "reflectance_percent": {"450 nm": 50, "550 nm": 51, "633 nm": 52, "650 nm": 52}, "permittivity_at_633_nm": {"ε1": 2.2, "ε2": 20}, "interband_ε2": {"0.5 eV": 67, "0.75 eV": 45, "1 eV": 35, "1.25 eV": 29, "1.5 eV": 26, "2 eV": 20, "3 eV": 14, "5 eV": 7.9}, "colour_CIELAB": {"L*": 77, "a*": 0, "b*": 2, "C*": 2}, "sunlight_absorbed_by_an_opaque_piece_percent": 44, "daylight_through_a_10_nm_film_percent": 24, "width_of_hyperbolic_range_eV": 0.0, "absorption_of_a_small_sphere_in_water_um2_per_um3": {"400 to 700 nm": 15, "700 to 1350 nm": 5.1}, "mean_interband_ε2_from_800_to_2500_nm": 38}, "structure": {"cell": {"a": 9.635, "b": 4.16, "c": 7.599, "beta": 113.77}, "sites": [["Ti", "4i", 0.109, 0, 0.1974], ["Ti", "4i", 0.1332, 0, 0.6659], ["Ti", "4i", 0.356, 0, 0.058], ["Al", "4i", 0.3917, 0, 0.5687], ["N", "4i", 0.1232, 0, 0.9319]], "relaxed_in": "r²SCAN", "starting_structure": "a calculated one from the Alexandria database"}, "ground_state": {"method": "r²SCAN", "program": "dft", "energy_above_hull_meV_per_atom": 71, "magnetic_order": "none"}, "notes_on_the_results": {"notes": ["The free electrons' plasma energy is 2.01 eV (2.3 at 12° from c, 2.0 along b and 1.7 at 11° from a). The plasmon is given for light polarised in the direction in which the crystal conducts best. That polarisation's ε₁ first rises through zero at 0.12 eV, but with an ε₂ of 297 that is too damped to count as a plasmon. The lowest zero that is sharp, or has little loss, is the plasmon at 15.41 eV.", "Up to 8 eV, the mean ε₂ of the transitions between bands has a local peak of 9.9 at 5.4 eV. For light polarised in the direction in which the crystal conducts best, the ε₂ of the transitions between bands is already over 1 at 0.3 eV, the lowest energy that is looked at, so no onset is given. A clear window, in which it stays under 1 just above the plasmon, is looked for only where the plasmon lies under 5 eV.", "At 633 nm, by axis, ε is −1.4 + 20i perpendicular to the bc plane, 2.9 + 18i along c and 5.1 + 22i along b. Depending on the polarisation, the reflectance runs from 50 to 55%, a contrast of 5 points.", "The absorption of a small sphere of it in water has no strong, clear peak between 0.5 and 5 eV, but rises to 46 μm² per μm³ by 5 eV. The sphere's plasmon needs ε₁ near −3.5 and a small ε₂.", "From 0.3 eV, the lowest energy that is looked at, to 2.09 eV, ε₁ is negative for one polarisation and positive for another, and that is the widest of several such stretches. But to count as hyperbolic it has to be larger in size than ε₂ in both, and no such range is 0.05 eV wide. Within that stretch it comes nearest at 0.65 eV, where ε is −28 + 55i nearly perpendicular to the ab plane and 19 + 38i along b.", "The remaining notes are on the crystal's structure and ground state.", "The crystal lies 71 meV per atom above another structure of this formula, one built by analogy with a form of Hf₃AlN, in space group Cmcm.", "Another structure of this formula, one from the Materials Project in space group Pm-3m, lies 16 meV per atom below the crystal."]}, "run_times": {"this_property": ["r²SCAN single point with independent-particle optics (10 atoms, 432 k-points, 216-point k-mesh for the optics, 119 bands, k·p interpolation between the k-points): 92 s on 4 vCPUs (AMD EPYC)."]}}